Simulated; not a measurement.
{"formula": "Zn2GaCr3Se8", "space_group": "R-3m", "property": "electronic permittivity and Born charges", "method": {"name": "HSE06 perturbation theory, with the ions held, on the structure from r²SCAN, in its magnetic order", "program": "dft", "known_error": "In our tests of HSE06 on 15 magnetic insulators, beside four in which it gave no value or didn't finish, the electronic permittivity was typically 6% from the measured one, and no crystal's mean error was much over 10%, except in two compounds of Eu, whose values were 20 and 51% too high."}, "notes": ["The indices and the reflectance, at normal incidence, hold well below the gap and above the vibrations, and the polarisability is by Clausius and Mossotti's relation. A single permittivity is a mean over directions, and the single index and the reflectance follow from the mean electronic permittivity. The principal indices are listed lowest first, and the birefringence is their spread.", "Tensors have x along a and y in the plane of a and b, and a Born tensor is that of the atom at its site's listed position, with a row for each direction of the field. An element's sites are numbered in the structure's order.", "The structure's stability wasn't tested in HSE06.", "The remaining notes are on the crystal's structure and ground state.", "r²SCAN can choose the wrong magnetic order, or give one to a crystal that really has none."], "caution": "Some of these results are doubtful; see the notes after them.", "structure": {"cell": {"a": 7.477, "c": 18.322}, "sites": [["Zn", "6c", 0, 0, 0.376], ["Ga", "3a", 0, 0, 0], ["Cr", "9d", 0.5, 0, 0.5], ["Se", "6c", 0, 0, 0.2411], ["Se", "18h", 0.1551, 0.8449, 0.0879]], "relaxed_in": "r²SCAN", "starting_structure": "a calculated one from the Materials Project"}, "values": {"electronic_permittivity": 8.82, "refractive_index": 2.97, "principal_refractive_indices": [2.936, 2.986, 2.986], "birefringence": 0.05, "reflectance_below_the_gap": 0.246, "electronic_polarisability_Å3_per_formula_unit": 51.0, "electronic_permittivity_tensor": [[8.92, 0, 0], [0, 8.92, 0], [0, 0, 8.62]], "born_charges_e": [{"site": "Zn", "mean": 2.38, "tensor": [[2.27, 0, 0], [0, 2.27, 0], [0, 0, 2.6]]}, {"site": "Ga", "mean": 3.54, "tensor": [[2.77, 0, 0], [0, 2.77, 0], [0, 0, 5.08]]}, {"site": "Cr", "mean": 1.89, "tensor": [[1.54, 0, 0], [0, 2.87, -0.36], [0, -0.33, 1.26]]}, {"site": "Se1", "mean": -1.6, "tensor": [[-1.46, 0, 0], [0, -1.46, 0], [0, 0, -1.87]]}, {"site": "Se2", "mean": -1.8, "tensor": [[-1.94, 0.19, 0.25], [0.19, -1.73, -0.14], [0.28, -0.16, -1.72]]}]}, "ground_state": {"method": "r²SCAN", "program": "dft", "energy_above_hull_meV_per_atom": 34, "magnetic_order": "antiferromagnetic"}, "notes_on_the_results": {"notes": ["Those differ slightly, which adds to the error of any difference between the runs, and can by itself fail a check.", "The field's first k-mesh was too coarse, so HSE06's response is from a finer one.", "Where the gap without exact exchange is narrow or closed, as it is here, HSE06's electronic permittivity can be far off.", "The remaining notes are on the crystal's structure and ground state.", "Without a U, the gap in r²SCAN of a compound with moments on an open d shell can be several times too narrow."]}, "run_times": {"this_property": ["HSE06 single point (28 atoms, 16 k-points, spin-polarised): 2.0 min on 16 vCPUs (Intel Xeon).", "HSE06 DFPT permittivity and Born charges with their ground state (28 atoms, 16 k-points, spin-polarised): 74 min on 32 vCPUs (Intel Xeon).", "PBEsol+U single point, 6 runs (28 atoms, 25 k-points, spin-polarised): 20 to 45 s each on 4 vCPUs (AMD EPYC), summing to 2.9 min.", "PBEsol+U single point (28 atoms, 64 k-points, spin-polarised): 11 s on 16 vCPUs (Intel Xeon).", "PBEsol+U search for the lowest filling of the orbitals (28 atoms, 4 k-points, spin-polarised, light settings): 10 s on 4 vCPUs (AMD EPYC).", "PBEsol+U single point with band energies, 2 runs (28 atoms, 64 k-points, spin-polarised): 17 s (bands at 3 k-points) and 41 s (bands at 39 k-points) on 16 vCPUs (Intel Xeon).", "HSE06 DFPT permittivity and Born charges with their ground state (28 atoms, 64 k-points, further k-points of its own for the field's response, spin-polarised): 2.3 h on 32 vCPUs (Intel Xeon).", "Together these used 113 vCPU-hours."]}}